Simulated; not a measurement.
{"molecule": "Mo(NtBu)2(OH)", "what": "The cross section and rate for the ionisation of bis(tert-butylimido)(hydroxo)molybdenum by electrons, with its polarisability, in the gas", "formula": "C8H19MoN2O", "ligands": {"NtBu": "tert-butylimido", "OH": "hydroxo"}, "about": "Each species is calculated as one molecule in vacuum, in its lowest form found. Molecules are chosen to fill series, and some have never been made.", "series": ["The ions of Mo(NtBu)2X, in the gas", "The ions of Mo(NtBu)ₙ(OH), in the gas", "The ions of Mo(NtBu)2(OH)ₙ, in the gas"], "method": {"structure": "The lowest form found of the neutral, a doublet, from starts that the learned potential OrbMol-v2 proposed. It was relaxed in ωB97X-D3(BJ), in PySCF.", "cross_section": "The binary-encounter-Bethe (BEB) model of Kim and Rudd (Phys. Rev. A 50, 3954), a formula with no fitted constant, on the binding and kinetic energies of Hartree–Fock orbitals from PySCF 2.15.1. Those are in def2-TZVP. The level with the largest share (49%) of the orbital that ωB97X-D3(BJ)'s ion lacks is moved to ωB97M-V's vertical ionisation energy, as is any that lies above that, and the others keep Hartree–Fock's energies, which are often too deep. The rates depend strongly on those levels, so they're rougher than the peak. It's the total over all the ions that a collision gives, but leaves out excitation followed by autoionisation. Orbitals of like energies are listed together. Atoms beyond Ne have that basis uncontracted, and SBKJC core potentials, after Huo and Kim (Chem. Phys. Lett. 319, 576). Ionisation from those cores is left out.", "on_G₀W₀'s_levels": "The same sum, on ωB97X-D3(BJ)'s orbitals in that basis, with their binding energies from PySCF's G₀W₀ (density-fitted, by analytic continuation), and with no level moved. Each estimates a band of the photoelectron spectrum, without spin–orbit coupling, though beyond about 20 eV a real band often breaks up into satellites. Levels that DFT puts deeper than 40 eV only keep DFT's energies, and are marked so. A level's make-up is Löwdin's, in the free atoms' orbitals. Each spin has levels of its own, which only roughly stand for the ion's multiplets.", "dipole_and_polarisability": "ωB97M-V without its VV10 term, in PySCF, with all electrons in x2c-TZVPPall and diffuse functions. The polarisability is the electronic part alone, from the dipole in small static fields."}, "checks_against_measurements": ["On 1 measured peak cross section of a transition metal's compound, BEB on Hartree–Fock's levels is off by 0.30 Å² (2.0%), but that is too few to judge. BEB on G₀W₀'s levels is off by 9.7%.", "The rates, and the cross sections away from the peak, aren't checked.", "On 23 measured first photoelectron bands of transition metals' compounds (mostly closed shells), G₀W₀ is off by a mean of 0.25 eV (2.6%) and at most 0.7 eV, which passes the limit of 5% that was set beforehand. Their deeper levels aren't checked.", "On 16 measured polarisabilities (of hydrides, halides, three metallocenes and OsO4), ωB97M-V is off by a mean of 0.31 Å³ (3.6%), which passes the limit of 6% that was set beforehand, as do its trends. It had no case like this one, so this counts as unchecked."], "vertical_ionisation_energy_eV": {"ωB97M-V": 7.55, "PBE0-D3(BJ)": 7.45, "r²SCAN-D4": 7.36, "B2GP-PLYP-D3(BJ)": 7.19}, "Hartree–Fock_orbitals_[binding_eV,kinetic_eV,electrons]": [[8.8, 42.9, 1, "moved to the ionisation energy"], [9.1, 44.6, 1], [10.0, 43.9, 1], [10.6, 46.9, 2], [11.2, 45.8, 2], [11.5, 44.8, 1], [11.8, 42.6, 1], [13.0, 35.1, 4], [13.0, 53.3, 1], [13.1, 38.2, 1], [13.3, 45.5, 2], [13.6, 37.0, 3], [13.7, 50.6, 1], [14.0, 29.1, 4], [14.1, 37.0, 2], [14.2, 42.7, 2], [14.9, 27.5, 6], [15.1, 27.7, 2], [16.4, 27.4, 5], [16.7, 28.9, 3], [17.1, 33.0, 4], [17.7, 50.3, 2], [19.9, 42.9, 3], [20.2, 41.5, 1], [25.4, 34.8, 8], [26.0, 47.8, 2], [27.3, 47.1, 2], [31.1, 40.5, 2], [32.0, 46.4, 2], [34.5, 73.9, 2], [48.3, 51.6, 1], [50.4, 49.2, 2], [53.5, 49.5, 3], [81.3, 33.1, 1], [84.3, 32.7, 1], [305.6, 435.9, 16], [423.1, 601.9, 4], [558.4, 794.4, 2]], "BEB_cross_section_Å²": {"8 eV": 0.0467, "10 eV": 0.32, "12 eV": 0.987, "15 eV": 3.17, "20 eV": 9.58, "30 eV": 19.4, "50 eV": 28.0, "70 eV": 30.2, "100 eV": 29.8, "200 eV": 24.1, "500 eV": 14.3, "1000 eV": 8.73}, "its_peak": {"eV": 78, "Å²": 30.3}, "BEB_rate_coefficient_for_Maxwellian_electrons_m³_per_s": {"kT = 2 eV": {"value": 6.6e-16, "with_the_methods'_highest_and_lowest_ionisation_energies": [6.6e-16, 7.4e-16]}, "kT = 3 eV": {"value": 5.1e-15, "with_the_methods'_highest_and_lowest_ionisation_energies": [5.1e-15, 5.4e-15]}, "kT = 5 eV": {"value": 3.5e-14, "with_the_methods'_highest_and_lowest_ionisation_energies": [3.5e-14, 3.5e-14]}, "kT = 10 eV": {"value": 1.9e-13, "with_the_methods'_highest_and_lowest_ionisation_energies": [1.9e-13, 1.9e-13]}}, "on_G₀W₀'s_levels": {"G₀W₀_levels_[binding_eV,kinetic_eV,electrons,make-up]": [[7.7, 41.4, 1, "51% Mo 4d, 20% Mo 5s"], [8.7, 48.0, 2, "68% N 2p"], [9.2, 45.0, 2, "53% N 2p"], [9.6, 47.9, 2, "49% N 2p"], [10.1, 44.5, 1, "36% N 2p, 32% Mo 4d"], [10.3, 44.4, 1, "36% Mo 4d, 32% N 2p"], [11.8, 47.7, 2, "46% O 2p, 32% C 2p"], [11.9, 36.9, 2, "60% C 2p, 24% H 1s"], [12.0, 43.6, 3, "39% C 2p, 31% O 2p"], [12.2, 34.5, 2, "56% C 2p, 27% H 1s"], [12.2, 45.5, 1, "32% O 2p, 28% C 2p"], [12.3, 39.3, 2, "43% C 2p, 22% H 1s"], [12.8, 40.4, 4, "38% C 2p, 22% H 1s"], [13.1, 29.4, 4, "57% C 2p, 41% H 1s"], [13.9, 27.9, 8, "57% C 2p, 34% H 1s"], [15.1, 28.3, 8, "64% C 2p, 24% H 1s"], [15.5, 33.9, 4, "48% C 2p"], [16.3, 52.6, 2, "62% O 2p"], [17.6, 43.5, 4, "26% C 2p, 21% H 1s"], [22.3, 35.6, 8, "47% C 2s, 32% H 1s"], [22.7, 48.5, 4, "33% N 2s, 24% C 2s"], [26.5, 43.1, 4, "47% C 2s, 23% N 2s"], [29.7, 74.8, 2, "75% O 2s"], [45.3, 51.1, 1, "99% Mo 4p", "DFT's"], [46.5, 49.7, 5, "95% Mo 4p", "DFT's"], [73.3, 33.1, 2, "95% Mo 4s", "DFT's"], [279.6, 435.5, 16, "99% C 1s", "DFT's"], [391.8, 601.3, 4, "100% N 1s", "DFT's"], [522.6, 793.9, 2, "100% O 1s", "DFT's"]], "BEB_cross_section_Å²": {"8 eV": 0.0264, "10 eV": 0.581, "12 eV": 1.79, "15 eV": 5.51, "20 eV": 13.5, "30 eV": 24.7, "50 eV": 33.8, "70 eV": 35.7, "100 eV": 34.8, "200 eV": 27.7, "500 eV": 16.3, "1000 eV": 9.86}, "its_peak": {"eV": 74, "Å²": 35.7}, "BEB_rate_coefficient_for_Maxwellian_electrons_m³_per_s": {"kT = 2 eV": 1.1e-15, "kT = 3 eV": 8.1e-15, "kT = 5 eV": 5e-14, "kT = 10 eV": 2.5e-13}, "agreement": "Its first level, at 7.73 eV, is 2% above ωB97M-V's vertical ionisation energy. Its peak is 18% above that on Hartree–Fock's levels, and its rate at kT = 3 eV is 57% above theirs."}, "in_ωB97M-V": {"dipole_moment_D": 1.48, "mean_polarisability_Å³": 25.2}, "atoms_in_ωB97X-D3(BJ)_Å": "Mo 0.000 0.000 0.000; C 3.554 1.514 -0.163; C 3.015 0.266 -0.874; C 2.939 0.503 -2.389; C 3.902 -0.949 -0.567; N 1.678 -0.022 -0.408; H 3.546 1.366 0.928; H 2.930 2.389 -0.397; H 4.587 1.730 -0.480; H 2.537 -0.388 -2.896; H 3.939 0.719 -2.796; H 2.278 1.355 -2.611; H 3.928 -1.139 0.517; H 4.933 -0.777 -0.916; H 3.506 -1.847 -1.065; C -0.106 3.532 -1.121; C -0.620 3.046 0.240; C -2.059 3.526 0.471; C 0.297 3.537 1.369; N -0.611 1.597 0.239; H -0.744 3.148 -1.932; H -0.108 4.633 -1.166; H 0.920 3.174 -1.292; H -2.719 3.159 -0.330; H -2.106 4.627 0.487; H -2.439 3.147 1.432; H -0.059 3.161 2.341; H 0.313 4.638 1.405; H 1.323 3.172 1.214; O -1.149 -1.402 -0.628; H -2.087 -1.340 -0.831", "run_times": ["ωB97X-D3(BJ) relaxations of a neutral species, with its vibrations, and its single points in four functionals and with spin–orbit coupling, and its ions at that structure, its Hartree–Fock orbitals and its dipole in small fields, in PySCF (31 atoms): 2,699 s on 16 vCPUs (AMD EPYC).", "ωB97X-D3(BJ) single points of a neutral and its cation, with the neutral's Hartree–Fock orbitals and G0W0 levels, in PySCF (31 atoms): 729 s on 16 vCPUs (Intel Xeon)."]}